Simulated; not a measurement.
{"formula": "Au6AlGe2", "space_group": "C2/m", "property": "plasma frequency and Fermi velocity", "method": {"name": "r²SCAN", "program": "The DFT code and BoltzTraP2 26.3.1", "known_error": "In our tests on 28 metals, its plasma frequencies missed the measured ones by 13% in the median and were mostly too high, most of all in the magnets Fe and FeSn, at 1.7 and 2.6 times the measured."}, "notes": ["BoltzTraP2 interpolated the bands from 947 irreducible k-points. The sums over the Fermi surface are at 300 K, without spin–orbit coupling. The plasma frequency is Drude's, unscreened. All electrons are taken to have one mean free path λ, which isn't calculated. Correlations that make electrons heavier are left out."], "structure": {"cell": {"a": 11.731, "b": 4.71, "c": 7.523, "beta": 128.02}, "sites": [["Au", "4i", 0.1552, 0, 0.8449], ["Au", "4i", 0.3045, 0, 0.336], ["Au", "4i", 0.4735, 0, 0.1537], ["Al", "2a", 0, 0, 0], ["Ge", "4i", 0.14, 0, 0.4675]], "relaxed_in": "r²SCAN", "starting_structure": "a calculated one from the Alexandria database"}, "values": {"plasma_frequency_eV": 5.65, "rms_fermi_velocity_1e5_m_per_s": 8.24, "resistivity_times_mean_free_path_1e-16_ohm_m2": 13.3, "lowest_plasma_frequency_eV": 5.33, "highest_plasma_frequency_eV": 6.05, "resistivity_times_mean_free_path_along_best_axis_1e-16_ohm_m2": 11.8, "resistivity_times_mean_free_path_along_worst_axis_1e-16_ohm_m2": 15.1}, "ground_state": {"method": "r²SCAN", "program": "dft", "energy_above_hull_meV_per_atom": 115, "magnetic_order": "none"}, "notes_on_the_results": {"notes": ["The plasma frequency is 6.05 eV along b, 5.55 at 12° from the normal to the bc plane and 5.33 at 12° from c, with a root mean square of 5.65. On their own k-mesh, these sums have 0.33 states per eV and atom at the Fermi level.", "The resistivity times λ is 11.8 × 10⁻¹⁶ Ω m² along b, 13.5 normal to the bc plane and 15.1 along c, with a harmonic mean of 13.3."]}, "run_times": {"this_property": ["r²SCAN single point with band energies, 5 runs (9 atoms, 288 k-points): from 8 s (bands at 128 k-points) to 23 s (bands at 947 k-points) on 16 vCPUs, summing to 90 s.", "BoltzTraP2, band interpolation and Boltzmann transport, 3 runs (9 atoms, 5 bands): from 9 s (128 irreducible k-points) to 14 s (947 irreducible k-points) on 4 vCPUs (Intel Xeon), summing to 35 s.", "Together these used 26 vCPU-minutes."]}}